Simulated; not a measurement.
{"formula": "KSmSe2", "space_group": "R-3m", "property": "band gap", "method": {"name": "HSE06, without phonons or spin–orbit coupling", "program": "our DFT code", "known_error": "In our tests on six semiconductors with 4f electrons in the core, HSE06's gap was narrower than the measured one, mostly an edge of absorption, by 0.35 eV on average and by up to 0.6."}, "notes": ["Real 4f levels can lie within the gap, and absorb light below it.", "Coordinates of k are in the reciprocal axes of the conventional cell.", "The remaining notes are on the crystal's structure and ground state.", "Sm is calculated as trivalent, with its 4f electrons held in the core, so their moment and levels are left out. Its PAW file is pslibrary's, regenerated with an added f projector that was set by agreement with VASP."], "values": {"band_gap_eV": 2.64, "gap_type": "indirect", "valence_top_at": "Γ", "conduction_bottom_at": "zone-boundary point k = (0, 0.5, 1)", "least_direct_gap_eV": 3.37, "least_direct_gap_at": "zone-boundary point k = (0, 0.5, 1)"}, "structure": {"cell": {"a": 4.254, "c": 22.691}, "sites": [["K", "3a", 0, 0, 0], ["Sm", "3b", 0, 0, 0.5], ["Se", "6c", 0, 0, 0.2373]], "relaxed_in": "r²SCAN+rVV10", "starting_structure": "a calculated one from the Materials Project"}, "ground_state": {"method": "r²SCAN+rVV10", "program": "our DFT code", "energy_above_hull_meV_per_atom": 0, "band_gap_eV": 2.17, "magnetic_order_without_4f_moments": "none"}, "run_times": {"this_property": ["Our DFT code, HSE06 single point with band energies (4 atoms, 81 k-points, bands at 3 k-points): 32 s on 16 vCPUs (AMD EPYC)."]}}